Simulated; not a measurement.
{"formula": "Zn", "space_group": "P6_3/mmc", "property": "the elastic constants, and the bulk, shear and Young's moduli", "method": {"name": "small strains, starting from the crystal as relaxed in vdW-DF2", "program": "VASP 6.6.1", "run_in": "vdW-DF2", "as_run": ["VASP strained the relaxed crystal, in vdW-DF2."], "by_quantity": ["bulk modulus: vdW-DF2, Hill's mean"], "in_general": "The cell is strained slightly along each independent direction, its atoms are relaxed, and the elastic constants are read from the stresses, in the ground state's own method and magnetic order. The moduli are Hill's means for a dense polycrystal at 0 K. They say how a perfect crystal gives at first, and nothing of when it yields or breaks. Our DFT code, VASP or ABINIT gives the forces and stresses, and our own scripts fit the constants to them. Outside our DFT code they also relax the atoms, and they correct VASP's stress for its cutoff."}, "notes": ["VASP strained the relaxed crystal, in vdW-DF2."], "caution": "Some of these results are doubtful; see the notes after them.", "structure": {"cell": {"a": 2.678, "c": 6.318}, "sites": [["Zn", "2c", "1/3", "2/3", 0.25]], "relaxed_in": "vdW-DF2", "starting_structure": "a measured one from the Crystallography Open Database"}, "values": {"bulk_modulus_in_GPa": 27, "shear_modulus_in_GPa": 14, "Young's_modulus_in_GPa": 35}, "notes_on_the_results": {"notes": ["Elastic constants in GPa (atoms relaxed under strains of about 2%, x along a and y in the plane of a and b): C₁₁ = 94.9, C₁₂ = 32.0, C₁₃ = 11.2, C₃₃ = 20.3, C₄₄ = 4.7.", "A polycrystal, by Hill's mean: bulk modulus 27.2 GPa, shear modulus 13.5 GPa, Young's modulus 34.9 GPa, Poisson's ratio 0.29. The crystal is so anisotropic that the mean is only a rough guide, since Reuss's and Voigt's bounds put the bulk modulus between 19.0 and 35.4 GPa and the shear modulus between 8.6 and 18.5 GPa."]}, "run_times": {"this_calculation": ["The learned potential PET-OMat, finite-difference Hessian to precondition DFT's relaxation, 4 runs (2 atoms): 1 to 9 s each on 4 vCPUs (AMD EPYC), summing to 20 s.", "VASP, vdW-DF2 relaxation in a fixed cell for the elastic constants, 4 runs (2 atoms, 11,700 k-points): from 67 s (1 step) to 16 min (6 steps) on 16 vCPUs, summing to 28 min.", "Together these used 7.4 vCPU-hours."]}}